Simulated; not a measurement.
{"molecule": "Ir(CO)(CNMe)", "what": "How carbonyl(methyl isocyanide)iridium ionises, takes up an electron and breaks into ions, in the gas", "formula": "C3H3IrNO", "ligands": {"CO": "carbonyl", "CNMe": "methyl isocyanide"}, "about": "Each species is calculated as one molecule in vacuum, in its lowest form found. Molecules are chosen to fill series, and some have never been made.", "series": ["The ions of M(CO)(CNMe), in the gas", "The ions of Ir(CO)L (L neutral), in the gas", "Ions by the loss of CO from M(CO)(CNMe), in the gas", "Ions by the loss of CO from Ir(CO)L (L neutral), in the gas", "Ions by the loss of CNMe from M(CO)(CNMe), in the gas", "Ions by the loss of L from Ir(CO)L (L neutral), in the gas"], "method": {"program": "PySCF 2.15.1, with density fitting. Our own code converges most of its orbitals, by direct minimisation, moves the atoms, and does some of its sums in a faster order.", "structures": "Relaxed in ωB97X-D3(BJ) and def2-TZVP (def2-SVP on C and H past 12 atoms), with core potentials beyond Kr, and with diffuse s and p functions for an anion. Differences of its forces gave the harmonic vibrations. Hirshfeld's charges and spins rest on spherical, spin-restricted Hartree–Fock atoms in their ground configurations, with fractional fillings.", "search": "A neutral's shapes, conformers and spins were searched with the learned potential OrbMol-v2, and then with DFT. Each ion was relaxed in its likely spins, first in def2-SVP, from the neutral's structure, from forms that the potential proposed and, with up to 8 atoms, from stretched and bent ones. It's the lowest form that any start reached, even if its bonds changed. Other isomers weren't searched for, and may lie lower.", "energies": "Differences of single points on those structures, with all electrons and scalar relativity (X2C), in x2c-TZVPPall with diffuse s, p and d functions (on H, x2c-TZVPall with a diffuse s). Each electronic state is the lowest found in ωB97X-D3(BJ), and the other methods start from it. Open shells are unrestricted, and so is a singlet where that was found to lower it. The main method is ωB97M-V, whose VV10 term is added after convergence, and B2GP-PLYP is a double hybrid. Each species has the spin that is lowest in ωB97M-V, unless all three other functionals put another lower. PBE0, and r²SCAN more so, tend to spread a hole or an extra electron too widely, which makes such ions too stable. An anion counts only if it holds its electron, in ωB97M-V and at its own structure, since the energy of one that doesn't depends on the basis.", "CCSD(T)": "On BHandHLYP's determinant of the same state, in x2c-QZVPPall with diffuse s to f functions (on H, x2c-TZVPPall with diffuse s and p). The empty orbitals are cut to the natural ones with fillings over about 10⁻⁴, and MP2 adds the rest. The valence is correlated, with the outer core of groups 1 to 12 and the filled d shell of groups 13 and 14. It isn't extrapolated to a complete basis.", "shared_terms": "Every method's value includes the same spin–orbit shift, from two-component X2C with Boettger's screening, in a split-valence basis, with 30% exact and 70% non-collinear Slater exchange, whose spin part is scaled where a transition metal's spin would otherwise change. In tests that scaling itself lowered a state by up to 0.14 eV (2% of an ionisation energy), and which states had it isn't recorded. The shift can also miss much of a degenerate level's lowering, which matters most in small radicals of heavy metals. Adiabatic values and thresholds are for 0 K, with the same unscaled zero-point energies. Vertical ones have none. An affinity is positive where the anion lies below the neutral.", "neutrals_whose_search_was_refined_in_PBE0-D3(BJ)_in_dft": ["CO", "CNMe"]}, "checks_against_measurements": ["On 24 measured vertical ionisation energies of transition metals' compounds (d⁰ and d¹⁰ halides and oxides, metallocenes and two carbonyls), ωB97M-V is off by a mean of 0.22 eV (2.3%), which passes the limit of 5% that was set beforehand, as do its trends. It had no case like this one, so this counts as unchecked.", "On 23 measured adiabatic ionisation energies of transition metals' compounds (small oxides, carbonyls, Cp compounds and three monofluorides), ωB97M-V is off by a mean of 0.22 eV (2.9%), which passes the limit of 5% that was set beforehand, as do its trends. It had no case like this one, so this counts as unchecked.", "On 36 measured adiabatic electron affinities of transition metals' compounds (mostly oxides and carbonyls, with only two halides), ωB97M-V is off by a mean of 0.20 eV (9.8%), which passes the limit of 12% that was set beforehand, as do its trends. It had no case like this one, so this counts as unchecked.", "On 14 measured vertical detachment energies (two thirds of them of metal halides' closed-shell anions), ωB97M-V is off by a mean of 0.13 eV (2.7%), but that is too few to judge. It gave no value for 1 more. Its mean signed error is -2.0%, and its largest is 0.22 eV. Its differences between related molecules are 17% off, and 5 of the 5 that are clearly not zero have the right sign. The other methods' mean errors are PBE0-D3(BJ) 11.1% on 14, r²SCAN-D4 15.0% on 14, B2GP-PLYP-D3(BJ) 5.4% on 14, CCSD(T) 1.2% on 14.", "On 16 measured thresholds of dissociative ionisation (of halomethanes, three hydrides and three carbonyls), ωB97M-V is off by a mean of 0.25 eV (2.1%), which passes the limit of 3% that was set beforehand, as do its trends. It had no case like this one, so this counts as unchecked.", "Vertical affinities and the other thresholds have no check of their own."], "check_of_the_search": "120 of these molecules, of up to 25 atoms, were drawn at random and calculated again from other starts, with twice the search. Of 63 main-group ones, 59 kept their ionisation energies and adiabatic affinity within 0.05 eV (about 0.5% of an ionisation energy), and in 1 a value changed by over 0.2 eV or only one search found the ion. Of 57 with a transition metal, 54 kept their ionisation energies and adiabatic affinity within 0.05 eV (about 0.5% of an ionisation energy), and in none a value changed by over 0.2 eV or only one search found the ion.", "check_in_a_second_code": "Psi4 1.11 repeated ωB97M-V's single points for 56 small molecules drawn at random, from its own first guess and with no search for the electronic state. Of 99 adiabatic ionisation energies and affinities, 88 agree within 0.02 eV (about 0.2% of an ionisation energy, or 1% of an affinity), and 9 differ by over 0.1 eV. In 8 of those Psi4's total energies are the higher, as they would be if it stopped in a higher state. The median difference is 0.3 meV. ", "doubts": ["Some of these results are doubtful; see the notes after them."], "ionisation": {"vertical_ionisation_energy": {"eV": {"ωB97M-V": 7.32, "PBE0-D3(BJ)": 7.38, "r²SCAN-D4": 7.49, "B2GP-PLYP-D3(BJ)": 7.57, "CCSD(T)": 7.5}, "agreement": "They agree on its sign, and span 0.25 eV (3% of ωB97M-V's).", "of_which_eV": {"spin–orbit": -0.04}}, "adiabatic_ionisation_energy": {"eV": {"ωB97M-V": 7.51, "PBE0-D3(BJ)": 7.46, "r²SCAN-D4": 7.52, "B2GP-PLYP-D3(BJ)": 7.54, "CCSD(T)": 7.47}, "agreement": "They agree on its sign, and span 0.08 eV (1% of ωB97M-V's).", "of_which_eV": {"zero-point": 0.03, "spin–orbit": 0.26}}, "the_ion's_relaxation_from_the_neutral's_structure_in_ωB97M-V_eV": -0.14, "the_orbital_that_is_emptied_in_ωB97M-V": {"percent_on": {"Ir 5d": 49, "Ir 6s": 47}, "rms_radius_Å": 1.5, "without_that_electron_it_is_a": "triplet"}}, "attachment": {"vertical_electron_affinity": {"eV": {"ωB97M-V": 0.15, "PBE0-D3(BJ)": 0.47, "r²SCAN-D4": 0.59, "B2GP-PLYP-D3(BJ)": 0.77, "CCSD(T)": 0.65}, "agreement": "They agree on its sign, and span 0.62 eV (413% of ωB97M-V's).", "of_which_eV": {"spin–orbit": -0.36}}, "adiabatic_electron_affinity": {"eV": {"ωB97M-V": 1.05, "PBE0-D3(BJ)": 1.46, "r²SCAN-D4": 1.73, "B2GP-PLYP-D3(BJ)": 1.79, "CCSD(T)": 1.61}, "agreement": "They agree on its sign, and span 0.74 eV (70% of ωB97M-V's).", "of_which_eV": {"zero-point": 0.02, "spin–orbit": -0.27}}, "anion's_vertical_detachment_energy": {"eV": {"ωB97M-V": 2.22, "PBE0-D3(BJ)": 2.37, "r²SCAN-D4": 2.47, "B2GP-PLYP-D3(BJ)": 2.77, "CCSD(T)": 2.63}, "agreement": "They agree on its sign, and span 0.55 eV (25% of ωB97M-V's).", "of_which_eV": {"spin–orbit": -0.21}}, "the_ion's_relaxation_from_the_neutral's_structure_in_ωB97M-V_eV": -0.79, "the_extra_electron's_orbital_in_the_relaxed_anion_in_ωB97M-V": {"percent_on": {"Ir 5d": 73, "Ir 6s": 24}, "rms_radius_Å": 1.4, "without_that_electron_it_is_a": "doublet"}}, "breaking": {"a_threshold_is": "The least energy that an electron has to bring, for two parts at rest in their lowest forms. An ion can appear later than that, since no barrier or rate of breaking is calculated, and attachment happens only at the molecule's resonances, which aren't calculated either. A negative threshold means that the step gives out energy. To break a bond into neutrals or an ion pair, an electron usually has to excite the molecule first, which can take several eV more than the energy given. Only the breaks that are listed were calculated, and another, such as one within a ligand or the loss of H2 or HX, may need less.", "breaks": [{"parts": [{"species": "Ir(CNMe)", "name": "(methyl isocyanide)iridium", "spins": {"Ir(CNMe)": "doublet", "Ir(CNMe)⁺": "triplet", "Ir(CNMe)⁻": "singlet"}, "in_ωB97M-V_eV": {"adiabatic ionisation energy": 7.14, "adiabatic electron affinity": 0.53}}, {"species": "CO", "name": "carbon monoxide", "spins": {"CO": "singlet", "CO⁺": "doublet"}, "in_ωB97M-V_eV": {"adiabatic ionisation energy": 14.21}, "notes": ["No form of CO⁻ was found that holds its electron and lies less than 1 eV above CO, in ωB97X-D3(BJ) and without zero-point energy."]}], "thresholds": [{"bond dissociation energy at 0 K": "Ir(CO)(CNMe) → Ir(CNMe) + CO", "eV": {"ωB97M-V": 2.23, "PBE0-D3(BJ)": 2.45, "r²SCAN-D4": 2.54, "B2GP-PLYP-D3(BJ)": 2.4, "CCSD(T)": 2.22}, "agreement": "They agree on its sign, and span 0.32 eV (14% of ωB97M-V's).", "of_which_eV": {"zero-point": -0.09, "spin–orbit": -0.01}}, {"dissociative ionisation": "e⁻ + Ir(CO)(CNMe) → Ir(CNMe)⁺ + CO + 2 e⁻", "eV": {"ωB97M-V": 9.37, "PBE0-D3(BJ)": 9.75, "r²SCAN-D4": 10.01, "B2GP-PLYP-D3(BJ)": 9.87, "CCSD(T)": 9.64}, "agreement": "They agree on its sign, and span 0.64 eV (7% of ωB97M-V's).", "of_which_eV": {"zero-point": -0.08, "spin–orbit": -0.05}, "dissociation_energy_of_Ir(CO)(CNMe)⁺_into_these_in_ωB97M-V_eV": 1.86}, {"dissociative ionisation": "e⁻ + Ir(CO)(CNMe) → Ir(CNMe) + CO⁺ + 2 e⁻", "eV": {"ωB97M-V": 16.45, "PBE0-D3(BJ)": 16.42, "r²SCAN-D4": 16.37, "B2GP-PLYP-D3(BJ)": 16.43, "CCSD(T)": 16.21}, "agreement": "They agree on its sign, and span 0.24 eV (1% of ωB97M-V's).", "of_which_eV": {"zero-point": -0.09, "spin–orbit": -0.01}, "dissociation_energy_of_Ir(CO)(CNMe)⁺_into_these_in_ωB97M-V_eV": 8.94}, {"dissociative attachment": "e⁻ + Ir(CO)(CNMe) → Ir(CNMe)⁻ + CO", "eV": {"ωB97M-V": 1.7, "PBE0-D3(BJ)": 1.63, "r²SCAN-D4": 1.57, "B2GP-PLYP-D3(BJ)": 1.24, "CCSD(T)": 1.09}, "agreement": "They agree on its sign, and span 0.61 eV (36% of ωB97M-V's).", "of_which_eV": {"zero-point": -0.11, "spin–orbit": 0.33}, "dissociation_energy_of_Ir(CO)(CNMe)⁻_into_these_in_ωB97M-V_eV": 2.75}, {"ion pair": "e⁻ + Ir(CO)(CNMe) → Ir(CNMe)⁻ + CO⁺ + e⁻", "eV": {"ωB97M-V": 15.92, "PBE0-D3(BJ)": 15.61, "r²SCAN-D4": 15.4, "B2GP-PLYP-D3(BJ)": 15.27, "CCSD(T)": 15.09}, "agreement": "They agree on its sign, and span 0.83 eV (5% of ωB97M-V's).", "of_which_eV": {"zero-point": -0.11, "spin–orbit": 0.33}}]}, {"parts": [{"species": "Ir(CO)", "name": "carbonyliridium", "spins": {"Ir(CO)": "doublet", "Ir(CO)⁺": "triplet", "Ir(CO)⁻": "singlet"}, "in_ωB97M-V_eV": {"adiabatic ionisation energy": 8.41, "adiabatic electron affinity": 0.89}}, {"species": "CNMe", "name": "methyl isocyanide", "spins": {"CNMe": "singlet", "CNMe⁺": "doublet", "CNMe⁻": "doublet"}, "in_ωB97M-V_eV": {"adiabatic ionisation energy": 11.43, "adiabatic electron affinity, to CNMe⁻ (as loosely held pieces)": -0.23}, "notes": ["CNMe⁻ has 1 stretched or broken N–C bond (3.40 Å). Without the long bond, its pieces are CN (Hirshfeld charge -0.92) and CH3 (Hirshfeld charge -0.08).", "In the search's def2-SVP, the lowest form with the neutral's bonds is a doublet 0.9 eV higher, which may not be a minimum."]}], "thresholds": [{"bond dissociation energy at 0 K": "Ir(CO)(CNMe) → Ir(CO) + CNMe", "eV": {"ωB97M-V": 2.27, "PBE0-D3(BJ)": 2.47, "r²SCAN-D4": 2.51, "B2GP-PLYP-D3(BJ)": 2.44, "CCSD(T)": 2.28}, "agreement": "They agree on its sign, and span 0.24 eV (11% of ωB97M-V's).", "of_which_eV": {"zero-point": -0.06, "spin–orbit": 0.01}}, {"dissociative ionisation": "e⁻ + Ir(CO)(CNMe) → Ir(CO)⁺ + CNMe + 2 e⁻", "eV": {"ωB97M-V": 10.68, "PBE0-D3(BJ)": 11.04, "r²SCAN-D4": 11.24, "B2GP-PLYP-D3(BJ)": 11.2, "CCSD(T)": 10.96}, "agreement": "They agree on its sign, and span 0.56 eV (5% of ωB97M-V's).", "of_which_eV": {"zero-point": -0.06, "spin–orbit": -0.02}, "dissociation_energy_of_Ir(CO)(CNMe)⁺_into_these_in_ωB97M-V_eV": 3.17}, {"dissociative ionisation": "e⁻ + Ir(CO)(CNMe) → Ir(CO) + CNMe⁺ + 2 e⁻", "eV": {"ωB97M-V": 13.7, "PBE0-D3(BJ)": 13.65, "r²SCAN-D4": 13.57, "B2GP-PLYP-D3(BJ)": 13.71, "CCSD(T)": 13.54}, "agreement": "They agree on its sign, and span 0.17 eV (1% of ωB97M-V's).", "of_which_eV": {"zero-point": -0.06, "spin–orbit": 0.01}, "dissociation_energy_of_Ir(CO)(CNMe)⁺_into_these_in_ωB97M-V_eV": 6.19}, {"dissociative attachment": "e⁻ + Ir(CO)(CNMe) → Ir(CO)⁻ + CNMe", "eV": {"ωB97M-V": 1.38, "PBE0-D3(BJ)": 1.28, "r²SCAN-D4": 1.23, "B2GP-PLYP-D3(BJ)": 0.96, "CCSD(T)": 0.84}, "agreement": "They agree on its sign, and span 0.54 eV (39% of ωB97M-V's).", "of_which_eV": {"zero-point": -0.07, "spin–orbit": 0.36}, "dissociation_energy_of_Ir(CO)(CNMe)⁻_into_these_in_ωB97M-V_eV": 2.43}, {"dissociative attachment": "e⁻ + Ir(CO)(CNMe) → Ir(CO) + CNMe⁻ (as loosely held pieces)", "eV": {"ωB97M-V": 2.5, "PBE0-D3(BJ)": 2.78, "r²SCAN-D4": 2.61, "B2GP-PLYP-D3(BJ)": 2.61, "CCSD(T)": 2.44}, "agreement": "They agree on its sign, and span 0.34 eV (14% of ωB97M-V's).", "of_which_eV": {"zero-point": -0.31, "spin–orbit": 0.01}, "dissociation_energy_of_Ir(CO)(CNMe)⁻_into_these_in_ωB97M-V_eV": 3.55}, {"ion pair": "e⁻ + Ir(CO)(CNMe) → Ir(CO)⁺ + CNMe⁻ (as loosely held pieces) + e⁻", "eV": {"ωB97M-V": 10.91, "PBE0-D3(BJ)": 11.35, "r²SCAN-D4": 11.34, "B2GP-PLYP-D3(BJ)": 11.37, "CCSD(T)": 11.12}, "agreement": "They agree on its sign, and span 0.46 eV (4% of ωB97M-V's).", "of_which_eV": {"zero-point": -0.32, "spin–orbit": -0.02}}]}], "notes": ["In ωB97M-V the lowest dissociative ionisation here is e⁻ + Ir(CO)(CNMe) → Ir(CNMe)⁺ + CO + 2 e⁻, at 9.37 eV. It's the lowest in the other methods too.", "In ωB97M-V the lowest dissociative attachment here is e⁻ + Ir(CO)(CNMe) → Ir(CO)⁻ + CNMe, at 1.38 eV. It's the lowest in the other methods too."]}, "structures": [{"species": "Ir(CO)(CNMe)", "spin": "doublet", "⟨S²⟩_in_ωB97M-V": 0.75, "starts_relaxed": {"by the learned potential": 32, "by DFT": 1}, "in_ωB97X-D3(BJ)": {"parts": [{"part": "Ir", "count": 1, "Hirshfeld_charge_e": -0.13, "Hirshfeld_spin": 1.02}, {"part": "CO", "count": 1, "distances_Å": {"Ir–C": 1.884}, "Hirshfeld_charge_e": -0.06, "Hirshfeld_spin": -0.02}, {"part": "CNMe", "count": 1, "distances_Å": {"Ir–C": 1.988}, "Hirshfeld_charge_e": 0.18, "Hirshfeld_spin": 0.0}], "angles_degrees": {"C–Ir–C": [180]}, "zero_point_energy_eV": 1.525, "atoms_Å": "Ir 0.000 0.000 0.000; C -1.594 0.559 0.834; O -2.560 0.898 1.340; C 1.682 -0.591 -0.880; N 2.663 -0.936 -1.393; C 3.866 -1.359 -2.021; H 4.561 -1.721 -1.264; H 4.311 -0.518 -2.553; H 3.643 -2.161 -2.726"}}, {"species": "Ir(CO)(CNMe)⁺", "spin": "singlet", "spins_relaxed": ["singlet", "triplet"], "electronic_energies_of_other_low_spins_over_this_one_eV": {"triplet": {"ωB97M-V": 0.03, "PBE0-D3(BJ)": 0.22, "r²SCAN-D4": 0.32, "B2GP-PLYP-D3(BJ)": 0.33}}, "starts_relaxed": {"by the learned potential": 40, "by DFT": 3}, "in_ωB97X-D3(BJ)": {"parts": [{"part": "Ir", "count": 1, "Hirshfeld_charge_e": 0.44}, {"part": "CO", "count": 1, "distances_Å": {"Ir–C": 1.814}, "Hirshfeld_charge_e": 0.16}, {"part": "CNMe", "count": 1, "distances_Å": {"Ir–C": 1.874}, "Hirshfeld_charge_e": 0.4}], "angles_degrees": {"C–Ir–C": [89]}, "zero_point_energy_eV": 1.556, "atoms_Å": "Ir 0.000 0.000 0.000; C 1.079 -0.773 -1.236; O 1.744 -1.265 -2.008; C -1.168 -1.455 -0.171; N -1.894 -2.342 -0.265; C -2.805 -3.445 -0.376; H -2.699 -4.075 0.507; H -3.819 -3.053 -0.447; H -2.554 -4.007 -1.275"}}, {"species": "Ir(CO)(CNMe)⁻", "spin": "singlet", "spins_relaxed": ["singlet", "triplet"], "starts_relaxed": {"by the learned potential": 44, "by DFT": 4}, "in_ωB97X-D3(BJ)": {"parts": [{"part": "Ir", "count": 1, "Hirshfeld_charge_e": -0.29}, {"part": "CO", "count": 1, "distances_Å": {"Ir–C": 1.815}, "Hirshfeld_charge_e": -0.34}, {"part": "CNMe", "count": 1, "distances_Å": {"Ir–C": 1.831}, "Hirshfeld_charge_e": -0.37}], "angles_degrees": {"C–Ir–C": [125]}, "zero_point_energy_eV": 1.502, "atoms_Å": "Ir 0.000 0.000 0.000; C 0.371 1.130 -1.371; O 0.814 1.636 -2.333; C 0.813 -1.618 0.267; N 1.573 -2.569 0.072; C 2.484 -2.596 -1.061; H 3.518 -2.667 -0.706; H 2.383 -1.698 -1.682; H 2.286 -3.480 -1.678"}}], "notes_on_the_results": {"doubts": ["ωB97M-V is 0.83 eV from CCSD(T) for e⁻ + Ir(CO)(CNMe) → Ir(CNMe)⁻ + CO⁺ + e⁻ (and over 0.35 eV for the anion's vertical detachment energy, the vertical electron affinity, the adiabatic electron affinity and 2 more thresholds), so the main value is unsure.", "The spin–orbit shift, which is only rough for a transition metal's ions, is 0.36 eV for the vertical electron affinity (and over 0.3 eV for 3 thresholds).", "The triplet of Ir(CO)(CNMe)⁺ lies too close to its singlet to be sure of its spin.", "With the spin–orbit shift, which the relaxation lacks, the relaxed Ir(CO)(CNMe)⁺ is 0.16 eV higher than at the neutral's structure, so it may not be the lowest form."]}, "run_times": ["search over shapes, conformers and spins, with the learned potential OrbMol-v2, 3 runs (3 to 9 atoms): 11 to 34 s each on 4 vCPUs (AMD EPYC, Intel Xeon).", "ωB97X-D3(BJ) relaxations of a neutral species, with its vibrations, and its single points in four functionals and with spin–orbit coupling, and its ions at that structure, its Hartree–Fock orbitals and its dipole in small fields, in PySCF (9 atoms): 1,290 s on 8 vCPUs (AMD EPYC).", "CCSD(T) in a quadruple-zeta basis, in PySCF, 12 runs (7 to 9 atoms): 144 to 2,186 s each on 16 vCPUs (AMD EPYC, Intel Xeon).", "search over the ions' shapes, conformers and spins, with the learned potential OrbMol-v2, 4 runs (3 to 9 atoms): 16 to 58 s each on 4 vCPUs (AMD EPYC, Intel Xeon).", "ωB97X-D3(BJ) relaxations of a cation, with its vibrations, and its single points in four functionals and with spin–orbit coupling, in PySCF (9 atoms): 637 s on 8 vCPUs (AMD EPYC).", "ωB97X-D3(BJ) relaxations of an anion, with its vibrations, and its single points in four functionals and with spin–orbit coupling, in PySCF (9 atoms): 905 s on 8 vCPUs (AMD EPYC).", "ωB97X-D3(BJ) relaxations of a neutral species, with its vibrations, and its single points in four functionals and with spin–orbit coupling, and its ions at that structure, its Hartree–Fock orbitals and its dipole in small fields, in PySCF, 4 runs (2 to 7 atoms): 21 to 914 s each on 4 vCPUs (AMD EPYC, Intel Xeon).", "ωB97X-D3(BJ) relaxations of a cation, with its vibrations, and its single points in four functionals and with spin–orbit coupling, in PySCF, 4 runs (2 to 7 atoms): 26 to 651 s each on 4 vCPUs (AMD EPYC).", "ωB97X-D3(BJ) relaxations of an anion, with its vibrations, and its single points in four functionals and with spin–orbit coupling, in PySCF, 3 runs (3 to 7 atoms): 338 to 1,031 s each on 4 vCPUs (AMD EPYC).", "CCSD(T) in a quadruple-zeta basis, in PySCF, 5 runs (2 to 6 atoms): 7 to 83 s each on 4 vCPUs (AMD EPYC, Intel Xeon).", "ωB97X-D3(BJ) relaxations of an anion, in PySCF (2 atoms): 14 s on 4 vCPUs (AMD EPYC).", "CCSD(T) in a quadruple-zeta basis, in PySCF, 6 runs (3 atoms): 80 to 166 s each on 8 vCPUs (AMD EPYC, Intel Xeon)."]}